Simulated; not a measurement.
{"subject": "Diffusion of one Cu adatom on Cu(111) under 3% of biaxial tension", "series": ["Adatoms on Cu(111) under 3% of biaxial tension, in which the adatom changes", "Cu adatoms on Cu(111), under strain, in which the biaxial strain changes"], "substrate": "The cell has Cu₆₄ and one adatom, in 10.37 × 10.37 Å at 60°, and is 21.7 Å high. It was cut from the fcc crystal (a = 3.561 Å in r²SCAN+rVV10), with close-packed rows along x, and its lowest 32 atoms are held. The clean slab was relaxed in each semilocal method, also from one random shake, which found nothing lower by over 0.02 eV. No other reconstruction was tried, whatever the real face does.", "method": {"r²SCAN+rVV10": "Plane-wave PAW in the DFT code, with a cutoff of 450 eV (the middle of a smooth one), 3 × 3 k-points centred on Γ, Gaussian smearing of 0.15 eV extrapolated to zero, and a dipole correction. Sites and saddles were run without spin, unless a test of each found a lower magnetic state. Each site and saddle is converged to 0.03 eV/Å on DFT's own forces, and each saddle's DFT curvature along its path is negative or nearly zero, unless a doubt says otherwise. Forces had an SCF tolerance of 1e-6 eV an atom, which is looser than the default. Each energy had the default, and the program's search for lower electronic states.", "PBEsol": "Converged in the same way at its own lattice constant (+0.1%), with a cutoff of 420 eV. Its points began at r²SCAN+rVV10's, and it had no search of its own for other sites or paths.", "RPBE": "Converged in the same way at its own lattice constant (+3.2%), with a cutoff of 420 eV. Its points began at r²SCAN+rVV10's, and it had no search of its own for other sites or paths.", "search": "The learned potential PET-MAD-S v1.6.0, corrected to this case's 9 r²SCAN+rVV10 points, proposed the structures. From 6 unlike places it found 2 sites and traced 1 path between sites, and 4 exchanges with one surface atom, of which DFT followed the lowest if it came within about 0.6 eV of the hops. Every energy here is DFT's, but which sites a saddle joins, and the stability of each point in other directions, rest on that corrected potential.", "left_out": "The energies have no zero-point or thermal part, and no spin–orbit coupling. The cell is neutral, and the surface has no defects but those named."}, "known_errors": ["No measurement on a strained, capped, alloyed or partly covered metal was compared. Against 87 measured barriers on flat faces, mostly of metals, r²SCAN+rVV10's median error is 26% (0.08 eV), more often too high than too low, which misses our mark of 20%. Between cases that share an adatom or a substrate and differ by over 0.1 eV, it has the right order in 169 of 186 pairs, with a mean error of 47% of the mean difference. The measurements have errors too, and those of different laboratories sometimes differ severalfold. On the 67 that all three have, the median errors are 25% in r²SCAN+rVV10, 26% in PBEsol and 19% in RPBE.", "Against 26 measured adsorption energies of metal atoms, nearly all on metals, r²SCAN+rVV10's median error is 26% (0.53 eV; always guessing the measured median gives 15%), and it binds too strongly in 21. That misses our mark of 10%.", "A harder search from other starts, begun on another potential, was made for 24 random cases of this sort. It changed none of 31 barriers by over 0.03 eV, and 2 more had a value in only one of the searches. Rearranged structures are only met by chance, and it met one over 0.1 eV below the usual search's lowest in 1 of those cases. In one its lowest site was 1.6 eV (20%) higher.", "In 15 random cases on flat metals, two more layers with a finer k-mesh and more vacuum changed barriers by a mean of 0.01 eV (2% of their mean size) and at most 0.03 eV, and adsorption energies by a mean of 0.04 eV (1% or less of their mean size) and at most 0.14 eV. In 1 case the larger cell gave no barrier. In one more the two cells' lowest sites were unlike structures, 2.8 eV apart.", "In 11 random cases on flat metals, a wider cell changed barriers by a mean of 0.01 eV (3% of their mean size) and at most 0.07 eV, and adsorption energies by a mean of 0.04 eV (1% of their mean size) and at most 0.11 eV. In one more the two cells' lowest sites were unlike structures, 1.1 eV apart."], "meanings": "An adsorption energy is from the clean slab and the free atom, and is negative where the atom binds. A barrier for hopping is the highest saddle on the lowest route that was found from the adatom's lowest site to a copy of it, less that site's energy. A structure counts as rearranged, and not as a site, if an atom of the slab has left its place, or if the adatom lies over 2 Å below where it would touch the slab from above (by covalent radii).", "energies_eV": {"barrier for hopping, in the easiest direction": {"r²SCAN+rVV10": 0.065, "PBEsol": 0.066, "RPBE": 0.059}, "adsorption energy": {"r²SCAN+rVV10": -3.146, "PBEsol": -3.092, "RPBE": -2.281}}, "agreement_between_methods": ["The barrier for hopping spans 0.007 eV among these 3 methods, or 11% of their mean size.", "The adsorption energy spans 0.865 eV among these 3 methods, or 30% of their mean size.", "They agree on the sign of each energy that more than one of them gives."], "rates_per_second": {"about": "At 25, 100, 250 and 400 °C, for crossing one copy of that saddle from the site that its barrier counts from, by transition-state theory with no tunnelling or recrossing. Every method takes r²SCAN+rVV10's prefactors, which treat the adatom alone, on a held slab, as a quantum harmonic oscillator. The prefactors haven't been checked against measurements, and an error of 0.1 eV in a barrier changes a rate 49-fold at 25 °C and 5.6-fold at 400 °C.", "hopping, in the easiest direction": {"prefactor": "2.1e12, 2.1e12, 2.1e12, 2.1e12 (from vibrations of 2.9, 2.9 and 5.6 THz at the site, and 3.9 and 5.6 THz across the saddle)", "note": "The barrier is under 3 kT from 25 °C in r²SCAN+rVV10, PBEsol and RPBE. The motion is then no longer by separate hops, and the rate is only a scale.", "r²SCAN+rVV10": "1.7e11, 2.8e11, 4.9e11, 6.8e11", "PBEsol": "1.6e11, 2.7e11, 4.8e11, 6.7e11", "RPBE": "2.1e11, 3.3e11, 5.6e11, 7.5e11", "fastest_over_slowest": "1.3, 1.2, 1.2, 1.1"}}, "routes_in_r²SCAN+rVV10": {"barrier for hopping, in the easiest direction": "Routes of this height span the whole plane. On the corrected potential one of them has 2 moves, of 1.5 and 1.5 Å, and advances by (-1.3, -2.2) Å."}, "sites_and_saddles_in_r²SCAN+rVV10": {"lowest site": {"place": "an fcc hollow (above no atom of the second layer)", "nearest_neighbours_A": "3 Cu at 2.35", "height_over_the_clean_slab's_outermost_atom_A": 1.77, "most_displaced_atom_of_the_slab": "Cu, by 0.04 Å", "adatom's_Bader_charge_e": 0.01, "adatom's_Hirshfeld_moment_muB": 0.0, "change_in_the_work_function_eV": -0.25, "atoms_around_the_adatom_A": "Cu 0.00 0.00 0.00; Cu -1.33 -0.77 -1.77; Cu 0.00 1.54 -1.77; Cu 1.34 -0.77 -1.77; Cu -2.58 1.49 -1.75; Cu 0.00 -2.98 -1.75; Cu 2.58 1.49 -1.75; Cu 0.00 -1.50 -3.76; Cu 1.30 0.75 -3.76; Cu -1.30 0.75 -3.76"}, "saddle of the hop": {"energy_over_the_lowest_site_eV": 0.065, "place": "a bridge", "nearest_neighbours_A": "2 Cu at 2.29, 1 Cu at 2.70", "height_over_the_clean_slab's_outermost_atom_A": 1.75, "most_displaced_atom_of_the_slab": "Cu, by 0.13 Å", "adatom's_Bader_charge_e": 0.01, "adatom's_Hirshfeld_moment_muB": 0.0, "change_in_the_work_function_eV": -0.24, "adatom's_rough_share_of_the_motion_along_the_path": 0.98, "atoms_around_the_adatom_A": "Cu 0.00 0.00 0.00; Cu -0.68 -1.24 -1.80; Cu 0.74 1.21 -1.80; Cu -1.84 1.06 -1.66; Cu 1.89 -1.09 -1.67; Cu -0.61 0.35 -3.75; Cu -3.23 -1.15 -1.74; Cu -0.62 3.37 -1.74; Cu 0.68 -3.40 -1.74; Cu 3.29 1.11 -1.74"}, "other site 1": {"energy_over_the_lowest_site_eV": 0.015, "place": "an hcp hollow (above an atom of the second layer)", "nearest_neighbours_A": "3 Cu at 2.35", "height_over_the_clean_slab's_outermost_atom_A": 1.78, "most_displaced_atom_of_the_slab": "Cu, by 0.04 Å", "adatom's_Bader_charge_e": 0.02, "adatom's_Hirshfeld_moment_muB": 0.0, "change_in_the_work_function_eV": -0.25, "atoms_around_the_adatom_A": "Cu 0.00 0.00 0.00; Cu 1.33 0.77 -1.78; Cu 0.00 -1.54 -1.78; Cu -1.33 0.77 -1.78; Cu 0.00 2.99 -1.76; Cu 2.58 -1.49 -1.76; Cu -2.59 -1.49 -1.76; Cu 0.00 0.00 -3.78"}}, "clean_surface": {"work_function_eV": {"r²SCAN+rVV10": 4.8, "PBEsol": 4.82, "RPBE": 4.47}, "top_layer's_d_band_centre_from_the_Fermi_level_eV": {"r²SCAN+rVV10": {"Cu": -2.52}}}, "free_atom": {"moment_muB": {"r²SCAN+rVV10": 1.0, "PBEsol": 1.0, "RPBE": 1.0}}, "run_times": ["r²SCAN+rVV10 relaxation of a bulk metal in the DFT code (1 atoms): 8 s on 8 vCPUs (AMD EPYC).", "r²SCAN+rVV10 relaxation of a clean slab (64 atoms): 256 s on 16 vCPUs (AMD EPYC).", "search for sites and paths on the learned potential PET-MAD-S v1.6.0 (65 atoms): 291 s on 8 vCPUs (AMD EPYC).", "r²SCAN+rVV10 single points that steer the search in the DFT code, 2 runs (65 atoms): 34 to 126 s each on 16 vCPUs (AMD EPYC).", "search for sites and paths on the learned potential PET-MAD-S v1.6.0, corrected to the DFT points so far, 2 runs (65 atoms): 155 to 195 s each on 8 vCPUs (AMD EPYC, Intel Xeon).", "r²SCAN+rVV10 points that settle a minimum, and its search for lower states, in the DFT code, 2 runs (65 atoms): 436 to 443 s each on 16 vCPUs (AMD EPYC).", "r²SCAN+rVV10 points that settle a saddle, and its search for lower states, in the DFT code (65 atoms): 464 s on 16 vCPUs (AMD EPYC).", "r²SCAN+rVV10 single point of a clean slab, with the search for lower states, in the DFT code (64 atoms): 281 s on 16 vCPUs (AMD EPYC).", "r²SCAN+rVV10 states of a free atom in the DFT code (1 atoms): 31 s on 8 vCPUs (AMD EPYC).", "r²SCAN+rVV10 single points for the adatom's vibrations in the DFT code, 2 runs (65 atoms): 258 to 272 s each on 16 vCPUs (AMD EPYC).", "PBEsol relaxation of a bulk metal in the DFT code (1 atoms): 7 s on 8 vCPUs (AMD EPYC).", "PBEsol relaxation of a clean slab, 2 runs (64 atoms): 19 to 200 s each on 16 vCPUs (AMD EPYC).", "PBEsol single point of a clean slab, with the search for lower states, in the DFT code (64 atoms): 229 s on 16 vCPUs (AMD EPYC).", "PBEsol states of a free atom in the DFT code (1 atoms): 11 s on 8 vCPUs (AMD EPYC).", "PBEsol points that settle a minimum, and its search for lower states, in the DFT code, 2 runs (65 atoms): 196 to 199 s each on 16 vCPUs (AMD EPYC).", "PBEsol points that settle a saddle, and its search for lower states, in the DFT code (65 atoms): 210 s on 16 vCPUs (AMD EPYC).", "RPBE relaxation of a bulk metal in the DFT code (1 atoms): 6 s on 8 vCPUs (AMD EPYC).", "RPBE relaxation of a clean slab, 2 runs (64 atoms): 25 to 229 s each on 16 vCPUs (AMD EPYC).", "RPBE single point of a clean slab, with the search for lower states, in the DFT code (64 atoms): 277 s on 16 vCPUs (AMD EPYC).", "RPBE states of a free atom in the DFT code (1 atoms): 11 s on 8 vCPUs (AMD EPYC).", "RPBE points that settle a minimum, and its search for lower states, in the DFT code, 2 runs (65 atoms): 215 to 216 s each on 16 vCPUs (AMD EPYC).", "RPBE points that settle a saddle, and its search for lower states, in the DFT code (65 atoms): 222 s on 16 vCPUs (AMD EPYC)."]}